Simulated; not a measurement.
{"formula": "Sn5Se7", "space_group": "C2/m", "property": "pair of antisites", "of": {"defect": "Se and Sn on each other's sites", "charge": 0}, "method": {"name": "r²SCAN+rVV10 supercell, relaxed in a fixed cell", "program": "dft", "known_error": "It wasn't checked against measurement; in our tests larger cells changed it by up to 0.52 eV, and may change it by more where the two atoms aren't neighbours or leave their sites."}, "notes": ["Two nearby atoms of unlike elements, from among Se and Sn, were exchanged in a supercell of 60 atoms that repeats every 12.0 Å, and all atoms were relaxed in the fixed cell.", "An element's sites are numbered in the order in which the structure lists them.", "The values leave out spin–orbit coupling."], "structure": {"cell": {"a": 13.222, "b": 4.012, "c": 12.471, "beta": 104.15}, "sites": [["Sn", "2a", 0, 0, 0], ["Sn", "4i", 0.1245, 0, 0.4388], ["Sn", "4i", 0.3349, 0, 0.1815], ["Se", "2d", 0, 0.5, 0.5], ["Se", "4i", 0.0131, 0, 0.7879], ["Se", "4i", 0.2697, 0, 0.6378], ["Se", "4i", 0.3523, 0, 0.9609]], "relaxed_in": "r²SCAN+rVV10", "starting_structure": "a calculated one from the Alexandria database"}, "values": {"energy_to_exchange_two_nearby_atoms_eV": 1.93}, "ground_state": {"method": "r²SCAN+rVV10", "program": "dft", "energy_above_hull_meV_per_atom": 28, "magnetic_order": "none"}, "notes_on_the_results": {"notes": ["The cheapest pair is Se2–Sn3 (2.80 Å), whose exchange takes 1.93 eV.", "The mean distance to the atoms that were nearest to each site goes from 2.81 to 2.85 Å with Sn on Se2's site (3 Sn and 1 Se, which end at 2.61 to 2.96 Å) and from 2.80 to 2.90 Å with Se on Sn3's site (1 Sn and 2 Se, which end at 2.36 to 3.73 Å). Those atoms are each site's nearest before the swap, and needn't be so afterwards. The distances that shorten by 0.4 Å or more, to under 3.6 Å, are 1 Se–Se from 2.80 to 2.36 Å and 1 Se–Sn from 4.04 to 3.41 Å. One Se atom moves by 0.8 Å.", "A learned potential (PET-OMat) gave DFT its first guesses. It also pushed the atoms around this pair to look for other minima, and the lowest that it reached in that way led DFT to a higher form. Also relaxed: Se4–Sn3 (2.82 Å) from its first guess, 0.14 eV higher; Se1–Sn3 (4.04 Å) from a pushed guess, 0.23 eV higher; Se2–Sn3 (2.80 Å) from a pushed guess, 0.23 eV higher; Se3–Sn2 (2.74 Å), 0.30 eV higher; Se4–Sn3 (2.82 Å) from a pushed guess, 0.33 eV higher; Se1–Sn3 (4.04 Å) from its first guess, 0.35 eV higher; Se2–Sn2 (2.96 Å), 0.41 eV higher; Se1–Sn2 (2.82 Å), 0.42 eV higher; Se3–Sn3 (3.54 Å) from a pushed guess, 0.42 eV higher; Se3–Sn3 (3.54 Å) from its first guess, 0.46 eV higher; Se4–Sn1 (2.76 Å), 0.65 eV higher; Se2–Sn1 (2.69 Å), 0.83 eV higher; and 3 more. Part of that comparison is only on the relaxation's coarser k-points. A further pair was relaxed only with that potential, which can't rule out Se1–Sn1 (6.55 Å). The relaxation kept any symmetry that the pair has, which may be all that stops its atoms from going back."]}, "run_times": {"this_property": ["The learned potential PET-OMat, relaxations of a supercell with an antisite pair (60 atoms, 12 defect positions): 1.8 min on 16 vCPUs (AMD EPYC).", "r²SCAN+rVV10 relaxation in a fixed cell, 17 runs (60 atoms, 12 k-points): from 88 s (8 steps) to 4.7 min (11 steps) on 16 vCPUs (AMD EPYC), summing to 45 min.", "r²SCAN+rVV10 single point, 4 runs: from 47 s (12 atoms, 480 k-points) to 5.6 min (60 atoms, 96 k-points) on 16 vCPUs (AMD EPYC), summing to 14 min.", "r²SCAN+rVV10 single point (12 atoms, 60 k-points): 13 s on 4 vCPUs (AMD EPYC).", "Together these used 16 vCPU-hours.", "Its runs, timed or not, include those on the perfect crystal."]}}